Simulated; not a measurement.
{"formula": "LiAsO3", "space_group": "C2/c", "property": "phonon spectrum", "method": {"name": "harmonic phonons by finite displacements in r²SCAN", "program": "The DFT code for the forces and phonopy 4.13 for the interpolation, with our own scripts for the force constants and sums", "known_error": "In our tests of r²SCAN on insulators without moments, the highest optical frequency at Γ, without any longitudinal shift, was typically 1.3% from the measured one (91 crystals) and the entropy at 298 K 1.2% (62), with nine in ten within about 6 and 4%, but one soft polar mode was 30% too low."}, "notes": ["The force constants are from frozen waves at 6 distinct wavevectors, on a superlattice that is at least 10 Å across.", "The LO–TO splitting is from Born charges and ε∞ found by perturbation theory with r²SCAN.", "The optical frequencies at Γ are without the shift of the longitudinal modes.", "The sums over the modes are given whether or not the crystal survives to each temperature, and leave out anharmonicity and thermal expansion.", "An instability between the calculated wavevectors could be missed, as could a weak one to a uniform strain.", "The Debye temperature is that of a Debye spectrum with the same mean frequency, and can lie far from the usual one, which rests on the sound waves.", "Wavevectors q are in the reciprocal axes of the conventional cell.", "The remaining notes are on the crystal's structure and ground state.", "A real form can lie above another if it is made at high pressure or temperature. DFT can also misrank two forms, as r²SCAN puts rutile above anatase, and hcp Co above bcc.", "The gap in r²SCAN is typically 20 to 30% too narrow, by our tests."], "caution": "Some of these results are doubtful; see the notes after them.", "structure": {"cell": {"a": 10.147, "b": 9.326, "c": 5.224, "beta": 110.26}, "sites": [["Li", "4e", 0, 0.105, 0.25], ["Li", "4e", 0, 0.7872, 0.25], ["As", "8f", 0.2081, 0.4043, 0.2366], ["O", "8f", 0.1282, 0.2519, 0.126], ["O", "8f", 0.1195, 0.084, 0.6412], ["O", "8f", 0.1385, 0.4653, 0.4814]], "relaxed_in": "r²SCAN", "starting_structure": "a measured one from the Crystallography Open Database"}, "values": {"has_imaginary_modes": false, "highest_frequency_cm-1": 1006, "optical_frequencies_at_gamma_cm-1": [84, 90, 113, 117, 122, 123, 154, 178, 180, 184, 187, 204, 216, 224, 227, 230, 235, 241, 254, 261, 265, 294, 302, 302, 314, 321, 326, 354, 356, 360, 365, 394, 402, 435, 437, 444, 452, 462, 466, 468, 500, 537, 550, 563, 571, 725, 732, 829, 842, 887, 890, 908, 924, 944, 945, 946, 961], "highest_longitudinal_frequency_at_gamma_cm-1": 995, "frequencies_at_zone_boundary_cm-1": {"q = (1, 0, 0)": [45, 67, 67, 81, 97, 105, 113, 145, 148, 148, 155, 173, 175, 177, 199, 204, 223, 223, 232, 253, 261, 262, 262, 282, 288, 312, 316, 326, 331, 343, 345, 346, 356, 366, 377, 412, 440, 442, 458, 463, 475, 477, 480, 506, 538, 547, 571, 584, 725, 732, 840, 874, 891, 893, 904, 926, 933, 937, 938, 1006], "q = (1/2, 1/2, 0)": [53, 64, 66, 71, 91, 94, 119, 125, 137, 159, 162, 170, 184, 193, 195, 207, 220, 227, 238, 246, 251, 256, 264, 279, 290, 306, 314, 324, 333, 334, 341, 346, 368, 375, 393, 395, 441, 443, 444, 461, 469, 471, 505, 505, 540, 550, 553, 581, 725, 732, 849, 854, 889, 890, 914, 923, 939, 942, 955, 994], "q = (1/2, 1/2, 1/2)": [72, 84, 94, 95, 99, 103, 119, 129, 158, 172, 172, 192, 193, 204, 207, 210, 215, 216, 233, 237, 251, 256, 263, 269, 289, 307, 310, 312, 323, 325, 330, 336, 367, 371, 396, 408, 425, 442, 456, 470, 472, 479, 487, 515, 542, 548, 560, 567, 802, 804, 822, 825, 896, 900, 907, 909, 936, 937, 961, 965], "q = (1, 0, 1/2)": [72, 72, 101, 101, 104, 104, 118, 118, 155, 155, 197, 197, 203, 203, 206, 206, 224, 224, 238, 238, 252, 252, 270, 270, 296, 296, 299, 299, 314, 314, 359, 359, 373, 373, 387, 387, 440, 440, 459, 459, 475, 475, 505, 505, 540, 540, 566, 566, 806, 806, 817, 817, 898, 898, 908, 908, 939, 939, 962, 962], "q = (0, 0, 1/2)": [79, 79, 93, 93, 114, 114, 129, 129, 161, 161, 167, 167, 196, 196, 202, 202, 219, 219, 232, 232, 248, 248, 270, 270, 294, 294, 309, 309, 322, 322, 334, 334, 384, 384, 393, 393, 449, 449, 453, 453, 463, 463, 507, 507, 546, 546, 565, 565, 801, 801, 827, 827, 900, 900, 906, 906, 942, 942, 959, 959]}, "dispersion_cm-1": {"(ζ, 0, 0)": {"ζ = 0": [0, 0, 0, 84, 90, 113, 117, 122, 123, 154, 180, 184, 187, 188, 204, 222, 224, 227, 230, 235, 254, 261, 264, 272, 294, 302, 302, 314, 321, 326, 356, 356, 360, 365, 394, 402, 435, 437, 444, 462, 466, 468, 500, 537, 542, 550, 564, 571, 725, 732, 829, 842, 887, 890, 922, 924, 944, 946, 961, 994], "ζ = 1/2*": [43, 47, 67, 82, 90, 104, 113, 122, 129, 156, 172, 174, 179, 188, 194, 219, 220, 225, 232, 245, 256, 262, 263, 284, 286, 310, 310, 317, 319, 326, 352, 357, 368, 370, 387, 397, 440, 444, 445, 458, 464, 475, 504, 516, 538, 548, 561, 585, 725, 732, 835, 857, 889, 890, 914, 925, 938, 940, 954, 1001], "ζ = 1": [45, 67, 67, 81, 97, 105, 113, 145, 148, 148, 155, 173, 175, 177, 199, 204, 223, 223, 232, 253, 261, 262, 262, 282, 288, 312, 316, 326, 331, 343, 345, 346, 356, 366, 377, 412, 440, 442, 458, 463, 475, 477, 480, 506, 538, 547, 571, 584, 725, 732, 840, 874, 891, 893, 904, 926, 933, 937, 938, 1006]}, "(0, ζ, 0)": {"ζ = 0": [0, 0, 0, 84, 90, 113, 117, 122, 124, 154, 178, 180, 187, 204, 216, 217, 224, 227, 234, 235, 241, 254, 261, 265, 297, 302, 302, 314, 326, 343, 353, 360, 365, 375, 402, 413, 437, 444, 452, 462, 466, 468, 473, 500, 544, 550, 563, 571, 725, 732, 842, 878, 890, 892, 908, 924, 944, 945, 946, 987], "ζ = 1/2*": [44, 59, 65, 77, 84, 93, 124, 133, 139, 159, 164, 174, 184, 189, 196, 204, 225, 228, 233, 243, 249, 253, 267, 280, 293, 308, 311, 324, 332, 342, 345, 346, 361, 366, 394, 414, 437, 448, 455, 458, 470, 474, 475, 503, 541, 545, 572, 572, 725, 732, 842, 876, 891, 892, 906, 926, 939, 939, 943, 998], "ζ = 1": [45, 67, 67, 81, 97, 105, 113, 145, 148, 148, 155, 173, 175, 177, 199, 204, 223, 223, 232, 253, 261, 262, 262, 282, 288, 312, 316, 326, 331, 343, 345, 346, 356, 366, 377, 412, 440, 442, 458, 463, 475, 477, 480, 506, 538, 547, 571, 584, 725, 732, 840, 874, 891, 893, 904, 926, 933, 937, 938, 1006]}, "(0, 0, ζ)": {"ζ = 0": [0, 0, 0, 84, 90, 113, 117, 123, 123, 154, 179, 180, 184, 187, 204, 217, 224, 227, 230, 235, 243, 254, 261, 269, 294, 302, 302, 321, 326, 335, 356, 359, 360, 365, 394, 402, 435, 444, 447, 462, 466, 467, 500, 529, 537, 550, 568, 571, 732, 829, 831, 842, 887, 890, 912, 924, 944, 946, 961, 961], "ζ = 1/4*": [36, 56, 88, 91, 105, 115, 118, 130, 135, 167, 169, 171, 177, 191, 199, 201, 218, 228, 231, 237, 242, 249, 256, 284, 290, 302, 309, 322, 330, 332, 342, 350, 353, 377, 393, 414, 433, 444, 452, 458, 461, 467, 500, 528, 539, 549, 558, 574, 757, 827, 829, 834, 892, 893, 909, 920, 941, 947, 958, 962], "ζ = 1/2": [79, 79, 93, 93, 114, 114, 129, 129, 161, 161, 167, 167, 196, 196, 202, 202, 219, 219, 232, 232, 248, 248, 270, 270, 294, 294, 309, 309, 322, 322, 334, 334, 384, 384, 393, 393, 449, 449, 453, 453, 463, 463, 507, 507, 546, 546, 565, 565, 801, 801, 827, 827, 900, 900, 906, 906, 942, 942, 959, 959]}}, "density_of_states": {"bin_width_cm-1": 100, "percent_of_modes": [7, 16, 18, 17, 13, 9, 0, 3, 7, 10, 0]}, "mean_frequency_cm-1": 414, "mean_frequency_by_element_cm-1": {"Li": 354, "As": 320, "O": 466}, "debye_temperature_of_the_mean_frequency_K": 795, "widest_gap_cm-1": 139, "branch_groups": [{"branches": 36, "range_cm-1": [0, 415], "kinetic_energy_percent": {"O": 56, "As": 25, "Li": 19}}, {"branches": 12, "range_cm-1": [425, 586], "kinetic_energy_percent": {"O": 45, "Li": 43, "As": 12}}, {"branches": 4, "range_cm-1": [725, 878], "kinetic_energy_percent": {"O": 88, "As": 11}}, {"branches": 8, "range_cm-1": [887, 1006], "kinetic_energy_percent": {"O": 85, "As": 15}}], "zero_point_energy_meV_per_atom": 77.0, "vibrational_free_energy_meV_per_atom": {"50 K": 77, "100 K": 75, "200 K": 67, "298 K": 52, "600 K": -29, "1000 K": -190}, "vibrational_entropy_J_per_K_mol_atoms": {"50 K": 1.2, "100 K": 4.5, "200 K": 11.8, "298 K": 18.2, "600 K": 32.4, "1000 K": 44.3}, "isochoric_heat_capacity_J_per_K_mol_atoms": {"50 K": 2.6, "100 K": 7.3, "200 K": 14.0, "298 K": 17.8, "600 K": 22.4, "1000 K": 23.9}, "isochoric_specific_heat_at_298_K_J_per_g_K": 0.686, "mean_on_site_force_constant_N_per_m": {"Li": 58, "As": 777, "O": 285}, "rms_displacement_along_one_axis_at_298_K_Å": null, "rms_displacement_along_one_axis_at_0_K_Å": null, "rms_displacement_by_axis_at_298_K_Å": null}, "ground_state": {"method": "r²SCAN", "program": "dft", "energy_above_hull_meV_per_atom": 27, "magnetic_order": "none"}, "notes_on_the_results": {"notes": ["No mode is imaginary at the wavevectors that were calculated. Between them the interpolation dips to 19i cm⁻¹ in a few modes, which is probably its own error. Calculated directly at q = (2/5, 0, −1/5), where it gave 18i, the lowest mode is 40 cm⁻¹.", "The zone's boundary is listed only where a wave doubles the cell. The softest mode there has 50% of its kinetic energy on O and 49% on As. O moves furthest.", "The displacements are unsettled and may be far off, and the sums at 50 to 200 K are less sure than the rest, since they rest on the longest waves, which the interpolation makes too soft.", "The dispersion's lines are in the reciprocal axes of the conventional cell, and run from Γ up to the wave that doubles the primitive cell. A point with * is interpolated, which is least sure for the lowest branches, and can make a real mode imaginary. At ζ = 0 the longitudinal modes have their shift for that direction. Here the interpolation may well make the lowest modes too soft.", "The remaining notes are on the crystal's structure and ground state.", "The crystal lies 27 meV per atom above another structure of this formula, a measured one (COD 1529820) in space group R-3."]}, "run_times": {"this_property": ["r²SCAN single point, 34 runs (20 atoms): from 11 s (45 k-points) to 46 s (64 k-points) on 4 vCPUs, summing to 13 min.", "r²SCAN single point, 123 runs: from 8 s (40 atoms, 32 k-points) to 55 s (100 atoms, 9 k-points) on 16 vCPUs, summing to 38 min.", "r²SCAN DFPT permittivity and Born charges with their ground state (20 atoms, 40 k-points, further k-points of its own for the field's response): 50 s on 4 vCPUs (Intel Xeon 6975P-C).", "phonopy, phonon spectrum and thermal properties from given force constants (20 atoms): 7 s on 4 vCPUs (AMD EPYC).", "phonopy, phonon density of states from given force constants (20 atoms): 3 s on 4 vCPUs (AMD EPYC).", "phonopy, phonon dispersion from given force constants (20 atoms): 2 s on 4 vCPUs (AMD EPYC).", "Together these used 11 vCPU-hours."]}}